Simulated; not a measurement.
{"formula": "Sr3Ir7Zn2", "space_group": "R-3m", "property": "magnetic moments under pressure", "method": {"name": "r²SCAN, from cells of slightly less and more volume with the shape and atoms relaxed, at 0 K", "program": "dft", "known_error": "In our tests of r²SCAN on three strongly magnetic metals, the net moment's fall with pressure was within 12% of the measured one in two of them, but three times too small in YFe₂, and in 29 crystals whose d ln m/d ln V was 1 or more, another meta-GGA found no magnetic order in half, and typically differed by a factor of two in the rest."}, "notes": ["The values leave out spin–orbit coupling."], "caution": "The crystal's structure or ground state is in some doubt; see the notes after the results.", "structure": {"cell": {"a": 5.453, "c": 25.41}, "sites": [["Sr", "3a", 0, 0, 0], ["Sr", "6c", 0, 0, 0.1406], ["Ir", "3b", 0, 0, 0.5], ["Ir", "18h", 0.1635, 0.8365, 0.2515], ["Zn", "6c", 0, 0, 0.3352]], "relaxed_in": "r²SCAN", "starting_structure": "a guess, made by putting other elements into another crystal's structure, and relaxing or resizing it with learned potentials"}, "values": {"log_moment_slope_with_log_volume": 6.69, "hydrostatic_bulk_modulus_GPa": 161}, "ground_state": {"method": "r²SCAN", "program": "dft", "energy_above_hull_meV_per_atom": 0, "magnetic_order": "ferromagnetic", "kind_of_order_is_decided_in_this_method": false}, "notes_on_the_results": {"notes": ["With 2% less and more volume (steps of 0.02 in ln V), and the shape and atoms relaxed, in the same magnetic order, the pressure changes by +3.37 and −3.07 GPa, which is a bulk modulus of 161 GPa. Each 1% of volume changes a by 0.33% and c by 0.35%.", "The integral of the spin density's size, which is 0.10 μB per atom, changes by −15.20% when squeezed and by +11.56% when stretched, so d ln m/d ln V is 6.69. The net moment changes by −0.137 and +0.101 μB per formula unit.", "The remaining notes are on the crystal's structure and ground state.", "The magnetic order is undecided, since the lowest states are too close to rank with confidence. DFT often gives a metal weak moments that the real one lacks, so this one's may not be real.", "The moments vanish in a run with spin–orbit coupling, so the magnetic order that is given may exist only without it."]}, "run_times": {"this_property": ["r²SCAN relaxation in a fixed cell, 7 runs (12 atoms, 500 k-points, spin-polarised): from 24 s to 1.8 min (both of those: 2 steps) on 16 vCPUs, summing to 5.3 min."]}}